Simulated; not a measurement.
{"title": "Diffusion of Mo through ZrSi₂, by Zr vacancies", "series": ["Guests in ZrSi₂, on the Zr site", "Mo in silicides, on a metal's site"], "method": "Plane-wave PAW DFT in our DFT code, in a neutral periodic cell of the ideal crystal, of fixed size, at 0 K, with no zero-point energy or spin–orbit coupling. The learned potential PET-MAD-S 1.6 proposed starting structures, and gives none of the values. r²SCAN relaxed them with quicker settings: a 2×2×2 k-mesh, a smearing of 0.2 eV, coarser grids, larger cores for a host's late metals, and plane waves that fade out around 390 eV. r²SCAN's energies are single points at those structures, on a 5×5×5 mesh (interpolated from a coarser one) with that cutoff at 450 eV and a search for lower electronic and magnetic states, and are extrapolated from a smearing of 0.1 eV to none. PBEsol, RPBE and optB86b-vdW gave single points on the coarse mesh, with spin only where r²SCAN has moments and with those structures stretched to each one's own lattice, and take r²SCAN's correction for the mesh.", "search": "The potential found 27 forms and tried 176 paths between them. r²SCAN then made 28 relaxations, screened the saddles that could matter by single points, and made 19 climbing-image elastic bands, from bent starts. No saddle's vibrations were calculated. The search allows one vacancy, within 6.6 Å of the guest, and at most one host atom on a wrong site, so it leaves out clusters of vacancies. This is diffusion through the perfect lattice, while in a real film grain boundaries are often much faster.", "definitions": "The migration barrier is the highest saddle of the lowest path found on which the guest can travel without end, over the defect's lowest form. The pair has to travel as a whole, so the vacancy must also get round the guest, or leave it and come back. A binding energy is positive where the two attract. The activation energies are the highest saddle over the lone guest on its site, with and without the cost of making the vacancy, and hold at low temperature while few guests are paired. But where a vacancy costs less than the binding energy, most guests on these sites are paired in equilibrium, so the one with equilibrium vacancies counts from the pair, and equals the migration barrier. Clusters aren't allowed for. A guest that prefers another sort of site has to pay that difference too. A removed host atom goes to a reservoir at either of two limits. Each is where the host meets that pure element (hexagonal close-packed Zr; diamond-cubic Si) or, if that comes first, where the other element's vacancies cost nothing. Each method has its own limits, which are named as in r²SCAN. These are outer bounds, which ignore antisites, the host's other compounds and any that the guest would form. A relaxation volume is by how much the defect would swell the crystal at a fixed shape (which the bulk modulus also assumes), and directions are on the conventional cell's three axes.", "known_errors": "Against measurements, the main method's activation energies with equilibrium vacancies, taken at a pure element's chemical potential or midway between the two and not at these records' narrower limits, were 51% off on average (2.25 eV, and at worst 101% too high, for Mo in MoSi₂) for 10 cases in TiC, ZrC, NbC, NiAl, MoSi₂, TiSi₂, CoSi₂ and TiN, and 9 were too high. That misses our mark for the values. The other functionals erred alike. The cell's size and the search's limits explain a part. The rest, which wasn't tested, is probably that real samples are off stoichiometry, and diffuse by clusters of defects or along boundaries. So diffusion in a real film may be many decades faster. The barrier wasn't checked apart from the other terms. In tests, a final mesh 1.6 times as dense moved 9 barriers by 0.01 eV on average (0.4% of their size, and 0.03 eV at most), and 21 vacancies' formation energies by 0.03 eV on average (1.4% of their size, and 0.13 eV at most). Cells of twice the size moved 14 barriers by 0.09 eV on average (3.0% of their size, and 0.39 eV at most), and 12 vacancies' formation energies by 0.07 eV on average (2.3% of their size, and 0.29 eV at most). VASP in our DFT code's place moved 7 barriers by 0.01 eV on average (0.3% of their size, and 0.02 eV at most), and 4 vacancies' formation energies by 0.01 eV on average (0.3% of their size, and 0.02 eV at most). The search can miss a lower path or form. Of 53 routes that a test searched again, twice as hard and with other potentials, 4 ended with a saddle or a resting form over 0.1 eV lower, and 2 with one that much higher, by up to 23% of the barrier. Binding energies are less sure in proportion. The denser mesh moved 7 of them by 0.03 eV on average (9% of their size, and 0.06 eV at most), and the larger cells moved 10 by 0.04 eV (10%, and 0.14 eV at most).", "doubts": ["Some of these results are doubtful; see the notes after them."], "host": {"name": "ZrSi₂", "structure": "ZrSi₂ type (C49)", "space_group": "Cmcm (63)", "r²SCAN lattice constants, Å": [3.688, 14.868, 3.666], "r²SCAN bulk modulus, GPa": 133, "supercell": "120 sites, at least 13.93 Å from their images", "formation energy, eV per atom": {"r²SCAN": -0.66, "PBEsol": -0.76, "RPBE": -0.63, "optB86b-vdW": -0.67}, "r²SCAN mean Bader charges, e": {"Zr": 1.44, "Si": -0.72}, "r²SCAN chemical potentials, in eV from the pure elements'": {"Zr-rich (where Si vacancies cost nothing)": {"Zr": -0.4, "Si": -0.79}, "Si-rich": {"Zr": -1.99, "Si": 0.0}}}, "values": {"migration barrier, eV": {"r²SCAN": 4.64, "PBEsol": 4.92, "RPBE": 4.44, "optB86b-vdW": 4.66}, "vacancy's formation energy, eV": {"against pure Zr": {"r²SCAN": 3.59, "PBEsol": 3.58, "RPBE": 3.28, "optB86b-vdW": 3.44}, "Zr-rich (where Si vacancies cost nothing)": {"r²SCAN": 3.19, "PBEsol": 3.58, "RPBE": 3.05, "optB86b-vdW": 3.44}, "Si-rich": {"r²SCAN": 1.61, "PBEsol": 1.3, "RPBE": 1.39, "optB86b-vdW": 1.43}}, "activation energy with equilibrium vacancies, eV": {"Zr-rich (where Si vacancies cost nothing)": {"r²SCAN": 7.45, "PBEsol": 8.13, "RPBE": 7.13, "optB86b-vdW": 7.75}, "Si-rich": {"r²SCAN": 5.87, "PBEsol": 5.85, "RPBE": 5.47, "optB86b-vdW": 5.74}}, "binding energy of the lowest pair, eV": {"r²SCAN": 0.38, "PBEsol": 0.37, "RPBE": 0.36, "optB86b-vdW": 0.36}, "activation energy at a fixed concentration of vacancies, eV": {"r²SCAN": 4.26, "PBEsol": 4.56, "RPBE": 4.08, "optB86b-vdW": 4.3}, "r²SCAN binding energy of a pair 6.34 Å apart, partly with the quicker settings, eV": -0.08, "the path's highest hop that moves the guest": {"in which": "the guest moves 2.79 Å", "its top over the lowest pair, eV": {"r²SCAN": 4.23, "PBEsol": 4.47, "RPBE": 4.01, "optB86b-vdW": 4.24}}, "directions": "That barrier is for travel along [1 0 0] or any equivalent. A vacancy that goes further than 6.6 Å from the guest wasn't tried, and might open more directions at that barrier.", "migration barrier within the (0 1 0) plane or any equivalent (an upper bound), eV": {"r²SCAN": 4.85, "PBEsol": 5.18, "RPBE": 4.62, "optB86b-vdW": 4.87}, "migration barrier in all three dimensions (an upper bound), eV": {"r²SCAN": 5.79, "PBEsol": 6.01, "RPBE": 5.53, "optB86b-vdW": 5.86}, "agreement": "r²SCAN, PBEsol, RPBE and optB86b-vdW put the migration barrier from 4.44 to 4.92 eV, a spread of 10% of r²SCAN's value."}, "rates": {"about": "Each is log₁₀ of a rate in s⁻¹, as ν exp(−E/kT) with that functional's energy. ν is 4.1 THz, the frequency in a sine-shaped well of the limiting hop's r²SCAN height, length and mass. That leaves out the entropy and the number of equivalent hops, which can add two or more decades, and an error of 0.1 eV is 0.75 decades at 400 °C.", "one pair's passages over the highest saddle": {"100 °C": {"r²SCAN": -50.1, "PBEsol": -53.8, "RPBE": -47.4, "optB86b-vdW": -50.3}, "400 °C": {"r²SCAN": -22.2, "PBEsol": -24.2, "RPBE": -20.7, "optB86b-vdW": -22.3}, "800 °C": {"r²SCAN": -9.2, "PBEsol": -10.5, "RPBE": -8.3, "optB86b-vdW": -9.3}}}, "the lowest form, in r²SCAN": {"form": "The guest is on a site of Zr, 0.16 Å from its centre. Empty site: Zr (3.7 Å from the guest).", "guest's nearest atoms' distances, Å": {"Si": [2.58, 2.58, 2.64, 2.68, 2.68, 2.69, 2.7, 2.7, 3.0, 3.01]}, "guest's Bader charge, e": 0.39, "guest's Bader volume, Å³": 15.9, "guest's moment, μB": 0.0, "relaxation volume, Å³": -17.4, "atoms around the guest (x y z from it, Å)": "Si 1.63 0.77 1.86; Si -1.63 0.77 1.85; Si 0.00 -1.88 1.85; Si 1.82 -1.97 -0.01; Si -1.82 -1.97 -0.01; Si 0.00 -1.98 -1.83; Si 1.78 0.92 -1.81; Si -1.78 0.92 -1.81; Si 1.81 2.40 0.04; Si -1.81 2.40 0.04"}, "the highest saddle, in r²SCAN": {"on a hop in which": "an atom of Zr moves 3.68 Å", "guest's nearest atoms' distances, Å": {"Si": [2.36, 2.4, 2.49, 2.67, 2.72, 2.72, 2.82, 2.82, 2.93]}, "guest's Bader charge, e": 0.14, "guest's Bader volume, Å³": 15.9, "guest's moment, μB": 0.0, "relaxation volume, Å³": 0.3, "atoms around the guest (x y z from it, Å)": "Si 0.44 -1.53 -1.75; Si -1.80 0.52 1.51; Si 1.97 0.47 1.45; Si -1.69 2.02 -0.39; Si 0.16 -2.32 1.42; Si -1.57 0.42 -2.19; Si -1.56 -2.30 -0.45; Si 1.94 2.01 -0.40; Si 1.86 0.46 -2.22; Zr 0.13 2.86 1.44; Zr 0.12 -0.26 3.30"}, "path": {"about": "Energies here are r²SCAN's with the quicker settings, over form A, which is the lowest with the final ones. These hops can be repeated without end, and each round advances the guest by 1.84 Å along [1 0 0] on average.", "forms": {"A": {"energy, eV": 0.0, "form": "The guest is on a site of Zr, 0.16 Å from its centre. Empty site: Zr (3.7 Å from the guest)."}, "B": {"energy, eV": 0.34, "form": "The guest is on a site of Zr, 0.16 Å from its centre. Empty site: Zr (4.9 Å from the guest)."}, "C": {"energy, eV": 3.2, "form": "The guest lies off the sites, 1.95 Å from the nearest. Empty sites: Zr (2.9 Å from the guest), Zr (2.9 Å from the guest)."}}, "hops": [{"from": "B", "to": "B", "in which": "an atom of Zr moves 3.68 Å", "top, eV": 4.57}, {"from": "B", "to": "C", "in which": "the guest moves 2.79 Å", "top, eV": 4.16}, {"from": "C", "to": "B", "in which": "the guest moves 2.78 Å", "top, eV": 3.94}]}, "notes_on_the_results": {"doubts": ["A host atom's hop limits the path, and atoms can take wrong sites well under its top. Cycles with two host atoms on wrong sites weren't tried, so the barrier is an upper bound."]}, "run_times": ["r²SCAN relaxation of the perfect supercell, in our DFT code (120 atoms): 83 s on 16 vCPUs (AMD EPYC).", "r²SCAN single points at the full cutoff, on the fine mesh with a search for lower electronic states, and on the coarse mesh, in our DFT code, 9 runs (119 to 120 atoms): 28 to 43 s each on one H100.", "single points in PBEsol, RPBE, optB86b-vdW, in our DFT code, 4 runs (119 to 120 atoms): 11 to 29 s each on one H100.", "relaxations of a reference crystal or molecule in each functional, in our DFT code, 8 runs (1 to 8 atoms): 5 to 79 s each on 8 vCPUs (AMD EPYC).", "a search for forms and paths with the learned potential PET-MAD-S 1.6, which only proposes structures (119 atoms): 4,193 s on 8 vCPUs (AMD EPYC).", "a stretch of the search for the lowest path, which is many r²SCAN relaxations and elastic bands, in our DFT code (119 atoms): 622 s on one H100.", "a search for single sites' forms with the learned potential PET-MAD-S 1.6, which only proposes structures, 2 runs (119 to 120 atoms): 115 to 249 s each on 4 vCPUs (Intel Xeon).", "r²SCAN relaxations of one site, in our DFT code, 2 runs (119 to 120 atoms): 232 to 412 s each on 8 vCPUs (AMD EPYC)."]}